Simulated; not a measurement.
{"formula": "LaRu4As12", "space_group": "Im-3", "property": "surface energy and work function", "of": {"face": "(1 0 0)", "terminations": ["LaAs4, with 4 As at 1.28 Å beneath it as cut", "4 As, with 4 Ru at 0.86 Å beneath it as cut"]}, "method": {"name": "r²SCAN on a slab", "program": "dft", "known_error": "In our r²SCAN tests, work functions were 0.2 eV too low on average and up to 0.7 (37 faces of 16 crystals), and five elements' mean surface energies within 21% of measurement; compounds' are untested."}, "notes": ["The surface stress is rough: in our test on one face of a metal, it went from 0.8 to 1.9 N/m with the mesh and the thickness.", "The cut breaks 5.5 As–As (2.56 Å), 5.5 La–As (3.26 Å) and 5.5 Ru–As (2.46 Å) bonds per nm², for the two new faces together.", "The slab's two sides differ, so its energy and stress are their means, and any pair of numbers is in the order of the terminations.", "The slab is bare and stoichiometric. A learned potential (PET-OMat) chose its cut and starting positions, from which r²SCAN relaxed it, with its middle held. A reconstruction may have been missed, and no other thickness was tried."], "structure": {"cell": {"a": 8.545}, "sites": [["La", "2a", 0, 0, 0], ["Ru", "8c", 0.25, 0.25, 0.25], ["As", "24g", 0, 0.15, 0.3502]], "relaxed_in": "r²SCAN", "starting_structure": "a calculated one from the Open Quantum Materials Database", "slab": {"atoms": 51, "thickness_A": 12.8, "surface_cell": {"a": 8.55, "b": 8.55, "gamma": 90.0}}}, "values": {"mean_surface_energy_J_per_m2": 1.12, "work_function_eV": [4.45, 4.83], "mean_tensile_surface_stress_averaged_over_directions_N_per_m": 0.1, "outer_atoms_move_out_from_slab_middle_A": [{"La": -0.33, "As": 0.07}, {"As": {"least": -0.23, "greatest": -0.12}}]}, "ground_state": {"method": "r²SCAN", "program": "dft", "energy_above_hull_meV_per_atom": 0, "magnetic_order": "none"}, "run_times": {"this_property": ["The learned potential PET-OMat, first guess at the structure, which DFT may not use (17 atoms): 11 s on 4 vCPUs (AMD EPYC).", "The learned potential PET-OMat, screening and relaxations of candidate slabs, 3 runs (at most 112 atoms): from 95 s (1 face) to 3.1 min (7 faces) on 16 vCPUs (AMD EPYC), summing to 6.3 min.", "r²SCAN relaxation in a fixed cell, 5 runs (cell with vacuum): from 65 s (34 atoms, 25 k-points, 7 steps) to 5.8 min (68 atoms, 15 k-points, 7 steps) on 16 vCPUs, summing to 14 min.", "r²SCAN single point, 9 runs: from 61 s (34 atoms, 64 k-points, cell with vacuum) to 3.9 min (68 atoms, 32 k-points, cell with vacuum) on 16 vCPUs, summing to 19 min.", "Together these used 10 vCPU-hours.", "These runs were for 5 cuts of its faces together."]}}